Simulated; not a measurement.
{"formula": "C8H6Cl2HgN4", "space_group": "P2/c", "property": "relaxed structure and formation energy", "method": {"name": "r²SCAN+rVV10", "program": "dft", "known_error": "On molecular and organic crystals with hydrogen in our tests, none with a Hubbard U, it put 14 formation energies 0.1 eV per atom below their measured enthalpies, and made volumes 5% too small, on average. Its competing phases and elements may have used any of our builds. Put on one zero, their energies agreed within 0.13 meV per atom in nine of ten, but about one magnetic run in fifty ended in another state."}, "notes": ["The values with spin–orbit coupling rest on a further run, with no atom moved. All the others leave it out.", "The hull is built from a list of measured and predicted phases of these elements, in the same method. Most of those were relaxed by a learned potential and then loosely by DFT, which in a few left the potential's cell as it was.", "The formation energy leaves out zero-point energy, which matters with so much hydrogen.", "An organic compound can lie far above the hull and still keep, since its bonds change only over high barriers.", "The groups are judged by their atoms' distances, and leave out bonds to metals.", "A label such as C1 counts that element's sites, in the structure's order.", "Our list of phases has no other structure of this formula, so none was compared.", "The gap in r²SCAN+rVV10 is typically 20 to 30% too narrow, by our tests."], "values": {"formation_energy_eV_per_atom": -0.074, "energy_above_hull_meV_per_atom": 270, "cohesive_energy_eV_per_atom": 4.75, "band_gap_eV": 2.75, "gap_is_direct": false, "least_direct_gap_eV": 2.92, "density_g_per_cm3": 2.93, "volume_Å3_per_atom": 11.61, "magnetic_order": "none", "formation_energy_with_spin_orbit_eV_per_atom": -0.072, "band_gap_with_spin_orbit_eV": 2.71, "least_direct_gap_with_spin_orbit_eV": 2.87, "covalent_groups_of_non_metals_per_formula_unit": {"C8H6N4": 1}, "dimensions_of_bonding": 2, "is_polar": false, "nearest_neighbours_Å": {"C–H": 1.08, "C–N": 1.33, "C–C": 1.39, "Hg–N": 2.45, "Hg–Cl": 2.61}, "neighbours": {"Hg": "2 N at 2.45 Å and 4 Cl (2 at 2.61 and 2 at 2.70 Å) [HgN₂Cl₄ octahedron, angles 81 to 99°]", "C1": "1 H at 1.08 Å and 2 N at 1.33 Å (N–C–N 125°)", "C2 and C4": "1 H at 1.09 Å, 1 N at 1.33 Å and 1 C at 1.39 to 1.40 Å (N–C–C 121 to 122°)", "C3": "3 C (1 at 1.39, 1 at 1.40 and 1 at 1.46 Å)", "N1": "2 C at 1.33 Å (118° apart) and 1 Hg at 2.45 Å", "N2": "2 C at 1.33 Å (117° apart)", "H1, H2 and H3": "1 C at 1.08 to 1.09 Å", "Cl": "2 Hg at 2.61 and 2.70 Å (89° apart)"}, "shortest_distances_of_other_pairs_Å": {"Hg–Hg": 3.72}, "lowest_mixture_of_other_formulas": [{"formula": "NH4Cl", "space_group": "P-43m", "share_of_atoms": 0.429, "formation_energy_eV_per_atom": -0.706, "structure_is_from": "the Materials Project"}, {"formula": "C", "share_of_atoms": 0.381}, {"formula": "N2", "space_group": "P4_2/mnm", "share_of_atoms": 0.119, "formation_energy_eV_per_atom": -0.047, "structure_is_from": "the Materials Project"}, {"formula": "HgCl", "space_group": "I4/mmm", "share_of_atoms": 0.048, "formation_energy_eV_per_atom": -0.738, "structure_is_from": "the Materials Project"}, {"formula": "Hg", "share_of_atoms": 0.024}], "energy_above_that_mixture_meV_per_atom": 270}, "structure": {"cell": {"a": 10.122, "b": 3.717, "c": 12.96, "beta": 90.19}, "sites": [["Hg", "2e", 0, 0.1091, 0.25], ["C", "4g", 0.241, 0.1007, 0.5801], ["C", "4g", 0.3197, 0.0244, 0.242], ["C", "4g", 0.4446, 0.0948, 0.7136], ["C", "4g", 0.4577, 0.2165, 0.6121], ["N", "4g", 0.2193, 0.0212, 0.1753], ["N", "4g", 0.357, 0.2194, 0.5455], ["H", "4g", 0.1576, 0.1058, 0.5275], ["H", "4g", 0.2993, 0.1266, 0.319], ["H", "4g", 0.4484, 0.3206, 0.9158], ["Cl", "4g", 0.0911, 0.4077, 0.8785]], "relaxed_in": "r²SCAN+rVV10", "before_relaxation": {"source": "a measured one from the Crystallography Open Database", "space_group": "P-1", "cell": {"a": 3.771, "b": 10.44, "c": 12.975, "alpha": 90.8, "beta": 91.58, "gamma": 93.71}, "sites": [["Hg", "2i", 0.0943, 0.0049, 0.2451], ["C", "2i", 0.0082, 0.3282, 0.2431], ["C", "2i", 0.0192, 0.6798, 0.2609], ["C", "2i", 0.096, 0.2443, 0.5793], ["C", "2i", 0.1038, 0.4434, 0.7112], ["C", "2i", 0.1062, 0.5525, 0.7852], ["C", "2i", 0.116, 0.7489, 0.9202], ["C", "2i", 0.2192, 0.4564, 0.6112], ["C", "2i", 0.2281, 0.5429, 0.8876], ["N", "2i", 0.0028, 0.2302, 0.1759], ["N", "2i", 0.0199, 0.7793, 0.3262], ["N", "2i", 0.2158, 0.3574, 0.5446], ["N", "2i", 0.2331, 0.6403, 0.9558], ["H", "2i", 0.0921, 0.1735, 0.5324], ["H", "2i", 0.092, 0.3165, 0.3118], ["H", "2i", 0.1046, 0.6931, 0.1934], ["H", "2i", 0.1155, 0.8188, 0.9679], ["H", "2i", 0.3042, 0.5388, 0.5891], ["H", "2i", 0.311, 0.4635, 0.9097], ["Cl", "2i", 0.3498, 0.0819, 0.8797], ["Cl", "2i", 0.4762, 0.9112, 0.6267]]}}, "measured": ["The calculation began from the structure of COD 4508936 (Wu et al., Crystal Growth & Design, 2009, doi:10.1021/cg8004163)."], "notes_on_the_results": {"notes": ["DFT reaches this structure both by itself and after a learned potential has taken the relaxation's first steps. No distortion of lower symmetry was looked for, except any that an order of spins or orbitals brings, so the crystal may be unstable against one.", "The crystal's relaxation began in space group P-1 with 42 atoms in the primitive cell, and ended within 0.03 Å of the higher symmetry of space group P2/c.", "Through its 2 N and 4 Cl, Hg shares edges with 2 Hg. That count leaves out C.", "The strongest bonds, judged by their lengths, form layers, and the shortest contact between those is N–H at 2.57 Å. Between atoms other than H it is C–N at 3.22 Å.", "The formation energy is relative to solid Hg, graphite, N₂ molecules, H₂ molecules and Cl₂ molecules.", "No moments survive from a start with parallel spins.", "The band gap is indirect, from Γ to the zone-boundary point k = (0.5, 0.5, 0). The least direct gap lies at a point near k = (0.33, 0.5, −0.08). Here k is in the reciprocal axes of the conventional cell."]}, "run_times": {"relaxation_and_ground_state": ["The learned potential PET-MAD, first guess at the structure, which DFT may not use (42 atoms): 16 s on 4 vCPUs (Intel Xeon).", "r²SCAN+rVV10 single point, 3 runs (42 atoms): from 9 s (12 k-points) to 13 s (20 k-points, spin-polarised) on 16 vCPUs (AMD EPYC), summing to 33 s.", "r²SCAN+rVV10 relaxation, 5 runs (42 atoms): from 13 s (12 k-points, 4 steps) to 32 s (20 k-points, 13 steps) on 16 vCPUs (AMD EPYC), summing to 1.7 min.", "r²SCAN+rVV10 single point with band energies, 2 runs (42 atoms, 20 k-points): 12 s (bands at 39 k-points) and 18 s (bands at 76 k-points) on 16 vCPUs (AMD EPYC).", "r²SCAN+rVV10+SOC single point with band energies (42 atoms, 12 k-points, bands at 11 k-points): 25 s on 16 vCPUs (AMD EPYC).", "Together these used 52 vCPU-minutes."]}}